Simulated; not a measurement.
{"formula": "TlCeCr2O8", "space_group": "C2/m", "property": "magnetic ground state among collinear orders", "method": {"name": "r²SCAN+U (U = 1 eV on Ce and 1 eV on Cr)", "program": "dft", "known_error": "On oxides and halides of Ce and uranium we have tested it on only two measured magnets, which are too few to give its error."}, "notes": ["The moments are spins alone, and a site's is that within a sphere whose radius is about 0.4 of its atom's shortest bond.", "The values with spin–orbit coupling rest on a further run, with no atom moved and the spins started along c. All the others leave it out. A small change in Ce's spin doesn't show that the coupling matters little.", "The electrons with a U may settle in several states, and this is the lowest that a search found in this cell. The moment on Ce is the spin alone, without the orbital moment, which opposes the spin and is usually larger.", "In our tests on UO₂, CeO₂ and CeF₃, the gap in r²SCAN+U was about 1 to 3 eV too narrow (against the measured gaps in Chen and Kaltsoyannis, J. Phys. Chem. C 126, 11426, 2022; Lukens et al., Chemical Science, 2023; and Itoh et al., Journal of Luminescence, 2009)."], "caution": "Some of these results are doubtful; see the notes after them.", "structure": {"cell": {"a": 8.95, "b": 5.873, "c": 8.352, "beta": 93.43}, "sites": [["Tl", "2a", 0, 0, 0], ["Ce", "2c", 0, 0, 0.5], ["Cr", "4i", 0.3853, 0, 0.7267], ["O", "4i", 0.2609, 0, 0.5732], ["O", "4i", 0.3076, 0, 0.894], ["O", "8j", 0.0104, 0.2673, 0.2856]], "relaxed_in": "r²SCAN+U (U = 1 eV on Ce and 1 eV on Cr)", "starting_structure": "a calculated one from the Alexandria database"}, "values": {"magnetic_order": "ferromagnetic", "kind_of_order_is_decided_in_this_method": false, "net_moment_μB_per_formula_unit": 1.0, "magnetisation_T": 0.053, "site_moments_μB": {"Ce": 0.95}, "with_spin_orbit": {"sizes_of_spin_moments_μB": {"Ce": 0.94}, "net_spin_moment_μB_per_formula_unit": 0.99}, "without_it_on_the_same_k_points": {"sizes_of_spin_moments_μB": {"Ce": 0.95}, "net_spin_moment_μB_per_formula_unit": 1.0}, "list_of_orders": [{"order": "spins opposed in half of the Ce–Ce pairs at 5.35 Å and all at 8.35 Å", "energy_meV_per_magnetic_atom": -43}, {"order": "spins opposed in half of the Ce–Ce pairs at 5.35 Å and none at 8.35 Å", "energy_meV_per_magnetic_atom": -43}, {"order": "spins opposed in all of the Ce–Ce pairs at 5.35 Å and all at 8.35 Å", "energy_meV_per_magnetic_atom": -43}, {"order": "spins opposed in all of the Ce–Ce pairs at 5.35 Å and none at 8.35 Å", "energy_meV_per_magnetic_atom": -43}, {"order": "parallel spins", "energy_meV_per_magnetic_atom": 0}]}, "ground_state": {"method": "r²SCAN+U", "program": "dft", "energy_above_hull_meV_per_atom": 67}, "notes_on_the_results": {"notes": ["By their coarse meshes of k-points, the list's energies can be several meV off.", "The crystal's relaxation moved far from the starting structure.", "The magnetic order is undecided, since the lowest states are too close to rank with confidence. One of them has opposed spins and no net moment, and the values are for another.", "This is the lowest state found from 21 collinear starts. The list's distances and energies, per Ce, are from rougher runs with fewer k-points, on the structure relaxed from parallel spins. With the full k-points, and relaxed only where that promised a gain, the best other state (spins opposed in all of the pairs at 5.35 Å and all at 8.35 Å) lies within 0.1 meV per Ce of it. The list leaves out further states, from −43 up.", "Started afresh as the opposed orders were, parallel spins lie at −43 meV per Ce too, with another filling of the orbitals. So the differences from parallel spins in the list aren't couplings of the spins, and the order is in doubt."]}}